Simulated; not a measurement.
{"formula": "CuV2O6", "space_group": "P-1", "property": "vacancy", "of": {"defect": "O vacancy", "site": ["O", "2i", 0.0808, 0.8652, 0.752], "charge": 0}, "method": {"name": "r²SCAN supercell, relaxed in a fixed cell", "program": "dft", "known_error": "In 25 pure metals the vacancy's energy was 0.3 eV from the measured one on average and up to 1.1 eV off, and O's in twelve oxides 0.8 eV and up to 1.9; no alloy or metallic compound was checked, and of magnetic compounds only two oxides, whose O vacancies were 0.3 and 0.9 eV too high."}, "notes": ["It is in a ferromagnetic supercell of 81 atoms that repeats every 10.4 Å.", "In the compound the chemical potential of O is at most its element's, and wherever it is lower, the vacancy costs less by as much.", "Only the neutral defect was calculated, though in a crystal with a gap a charged one may cost less.", "An element's sites are numbered in the order in which the structure lists them.", "The remaining notes are on the crystal's structure and ground state.", "r²SCAN can choose the wrong magnetic order, or give one to a crystal that really has none."], "caution": "The crystal's structure or ground state is in some doubt; see the notes after the results.", "structure": {"cell": {"a": 3.592, "b": 4.904, "c": 6.68, "alpha": 77.59, "beta": 86.51, "gamma": 73.87}, "sites": [["Cu", "1a", 0, 0, 0], ["V", "2i", 0.2122, 0.5481, 0.681], ["O", "2i", 0.0808, 0.8652, 0.752], ["O", "2i", 0.2856, 0.2826, 0.8877], ["O", "2i", 0.2734, 0.4686, 0.3986]], "relaxed_in": "r²SCAN", "starting_structure": "a calculated one from the Materials Project"}, "values": {"formation_energy_with_its_atom_put_in_its_element_eV": 3.32, "the_same_with_no_atom_moved_eV": 3.99, "element_as": "O₂ molecules", "change_of_net_moment_muB": -2.0}, "ground_state": {"method": "r²SCAN", "program": "dft", "energy_above_hull_meV_per_atom": 0, "magnetic_order": "ferromagnetic", "kind_of_order_is_decided_in_this_method": false}, "notes_on_the_results": {"notes": ["Of the sites that DFT relaxed, the cheapest is O1.", "Relaxing moves the nearest atoms: 1 V by 0.13 Å outwards; 1 Cu by 0.05 Å outwards.", "The crystal's gap in r²SCAN is 1.35 eV, and the vacancy leaves 1.0 electrons in it, about 0.4 eV above the valence band, and 3.0 electrons in it, about 0.9 eV above the valence band. Further filled levels lie up to about 0.3 eV above the valence band. In so small a cell, the vacancy's energy can lie 0.5 eV from a lone one's.", "A learned potential (PET-OMat) gave DFT its first guesses, and found no other low minimum by pushing the atoms around this vacancy. From the undistorted crystal, DFT reached the same energy. Also relaxed: O2, 0.21 eV higher (its largest move is O's 0.34 Å and its highest filled level lies about 1.1 eV above the valence band); O3 from its first guess, 0.31 eV higher (its largest move is O's 0.48 Å and its highest filled level lies about 1.2 eV above the valence band); O3 from the undistorted crystal, 0.47 eV higher (its largest move is O's 0.39 Å and its highest filled level lies about 1.3 eV above the valence band).", "The remaining notes are on the crystal's structure and ground state.", "The magnetic order is undecided, since the lowest states are too close to rank with confidence.", "The gap depends on the order: in r²SCAN and on the same k-points, another state, with opposed spins and no net moment, has a gap that is 0.07 eV wider.", "Without a U, the gap in r²SCAN of a compound with moments on an open d shell can be several times too narrow."]}, "run_times": {"this_property": ["The learned potential PET-OMat, relaxations of a supercell with a vacancy (80 atoms, 3 defect positions): 4.0 min on 16 vCPUs (AMD EPYC).", "r²SCAN relaxation in a fixed cell, 7 runs (8 k-points, spin-polarised): from 91 s (81 atoms, 6 steps) to 3.0 min (80 atoms, 10 steps) on 16 vCPUs (AMD EPYC), summing to 15 min.", "r²SCAN single point, 9 runs (spin-polarised): from 9 s (9 atoms, 243 k-points) to 3.0 min (80 atoms, 3×3×3 k-mesh) on 16 vCPUs (AMD EPYC), summing to 11 min.", "r²SCAN single point (9 atoms, 72 k-points, spin-polarised): 10 s on 4 vCPUs (AMD EPYC).", "Together these used 7.9 vCPU-hours.", "Its runs, timed or not, include those on the perfect crystal, but not any shared ones behind its element's energy."]}}